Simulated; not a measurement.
{"formula": "Fe4Pd5Ag", "space_group": "P4/mmm", "property": "Bader charges", "method": {"name": "r²SCAN, with Bader's analysis of the density", "program": "our DFT code", "known_error": "In our tests on over 100 crystals, our DFT code's and VASP's mean charges of an element differed by 0.01 e in the median, and by about 0.3 e at most, in perchlorates, where our DFT code's match a calculation with all the electrons."}, "notes": ["Sites are numbered by element in the order of the structure's list, and are given only where an element's atoms differ by 0.05 e or more.", "A Bader charge is not an oxidation state: in a salt it's usually smaller, and in an alloy it also counts how the atoms share the space.", "Our own script averages the atoms' charges, and gives any maximum of the density on a bond between two like atoms of a non-metal or metalloid to those atoms.", "Electrons between the atoms, as in an electride, count as an atom's unless the density has a maximum there.", "The remaining notes are on the crystal's structure and ground state.", "r²SCAN puts the magnetic metals Cr, Fe and Co too low in energy beside many of their compounds, so one that has been made can seem unstable, most of all where that element is among its competing phases.", "r²SCAN can give a metal moments that are too large, or that the real one lacks, and can choose the wrong order."], "caution": "The crystal's structure or ground state is in some doubt; see the notes after the results.", "structure": {"cell": {"a": 2.742, "c": 18.876}, "sites": [["Fe", "2g", 0, 0, 0.0976], ["Fe", "2g", 0, 0, 0.293], ["Pd", "1c", 0.5, 0.5, 0], ["Pd", "2h", 0.5, 0.5, 0.1952], ["Pd", "2h", 0.5, 0.5, 0.3872], ["Ag", "1b", 0, 0, 0.5]], "relaxed_in": "r²SCAN", "starting_structure": "a calculated one from the Alexandria database"}, "values": {"mean_charges_e": {"Fe": 0.61, "Pd": -0.5, "Ag": 0.08}, "charges_of_unlike_sites_e": {"Pd1": -0.59, "Pd2": -0.59, "Pd3": -0.37}, "mean_basin_volumes_Å3": {"Fe": 11.1, "Pd": 16.4, "Ag": 15.7}}, "ground_state": {"method": "r²SCAN", "program": "our DFT code", "energy_above_hull_meV_per_atom": 14, "magnetic_order": "ferromagnetic", "kind_of_order_is_decided_in_this_method": false}, "notes_on_the_results": {"notes": ["The remaining notes are on the crystal's structure and ground state.", "The magnetic order is undecided, since the lowest states are too close to rank with confidence."]}, "run_times": {"this_property": ["Our DFT code, r²SCAN single point with Bader charges (10 atoms, 676 k-points, spin-polarised): 31 s on 16 vCPUs (AMD EPYC)."]}}